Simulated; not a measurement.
{"formula": "CsTiSe2S", "space_group": "P-1", "property": "relaxed structure and formation energy", "method": {"name": "r²SCAN+rVV10", "program": "dft"}, "notes": ["A learned potential took the relaxation's first steps, and DFT finished it. No distortion of lower symmetry was looked for, except any that an order of spins or orbitals brings, so the crystal may be unstable against one.", "The hull is built from a list of measured and predicted phases of these elements, in the same method. Most of those were relaxed by a learned potential and then loosely by DFT, which in a few left the potential's cell as it was.", "In our tests the cohesive energies of 22 transition metals missed by 0.4 eV per atom on average, and a compound carries its elements' errors in proportion.", "A label such as Se1 counts that element's sites, in the structure's order.", "The formation energy is relative to bcc Cs, ω-Ti (lower in r²SCAN+rVV10 than its usual form), trigonal Se and orthorhombic S₈.", "Our list of phases has no other structure of this formula, so none was compared."], "caution": "Some of these results are doubtful; see the notes after them.", "values": {"formation_energy_eV_per_atom": -1.384, "energy_above_hull_meV_per_atom": 4, "cohesive_energy_eV_per_atom": 4.22, "band_gap_eV": 1.05, "gap_is_direct": false, "least_direct_gap_eV": 1.12, "density_g_per_cm3": 4.08, "volume_Å3_per_atom": 30.17, "magnetic_order": "none", "dimensions_of_bonding": 3, "is_polar": false, "nearest_neighbours_Å": {"Ti–S": 2.3, "Ti–Se": 2.41, "Se–Se": 2.43, "Cs–S": 3.47}, "neighbours": {"Cs": "2 S at 3.47 Å, 8 Se at 3.60 to 4.38 Å, 1 Cs at 4.03 Å and 2 Ti at 4.32 and 4.38 Å [1 more Se at 5.16 Å]", "Ti": "2 S at 2.30 and 2.32 Å and 3 Se (1 at 2.41, 1 at 2.52 and 1 at 2.60 Å) [TiS₂Se₃ trigonal bipyramid]", "Se1": "1 Se at 2.43 Å, 1 Ti at 2.52 Å (Se–Se–Ti 112°) and 4 Cs (3 at 3.60 to 3.78 and 1 at 4.38 Å)", "Se2": "2 Ti at 2.41 and 2.60 Å (85° apart) and 4 Cs at 3.85 to 4.11 Å", "S": "2 Ti at 2.30 and 2.32 Å (89° apart) and 2 Cs at 3.47 Å"}, "shortest_distances_of_other_pairs_Å": {"Ti–Ti": 3.23}, "lowest_mixture_of_other_formulas": [{"formula": "Cs4Ti3Se14", "space_group": "C2/c", "share_of_atoms": 0.406, "formation_energy_eV_per_atom": -1.097, "structure_is_by_analogy": true}, {"formula": "CsTi3S6", "space_group": "P-31m", "share_of_atoms": 0.323, "formation_energy_eV_per_atom": -1.639, "structure_is_from": "our own calculations"}, {"formula": "Cs2TiSe3", "space_group": "Cmcm", "share_of_atoms": 0.252, "formation_energy_eV_per_atom": -1.516, "structure_is_by_analogy": true}, {"formula": "Cs2TiSeS2", "space_group": "Cmcm", "share_of_atoms": 0.019, "formation_energy_eV_per_atom": -1.634, "structure_is_by_analogy": true}], "energy_above_that_mixture_meV_per_atom": 4}, "structure": {"cell": {"a": 6.35, "b": 8.022, "c": 7.64, "alpha": 120.09, "beta": 108.21, "gamma": 96.68}, "sites": [["Cs", "2i", 0.2735, 0.1379, 0.3027], ["Ti", "2i", 0.2197, 0.5022, 0.9362], ["Se", "2i", 0.1859, 0.6024, 0.6673], ["Se", "2i", 0.3731, 0.2271, 0.8803], ["S", "2i", 0.1783, 0.6835, 0.2642]], "relaxed_in": "r²SCAN+rVV10", "before_relaxation": {"source": "a guess, made by putting other elements into another crystal's structure, and relaxing or resizing it with learned potentials", "space_group": "P-1", "cell": {"a": 6.476, "b": 7.638, "c": 7.806, "alpha": 103.91, "beta": 111.52, "gamma": 104.62}, "sites": [["Cs", "2i", 0.241, 0.165, 0.3585], ["Ti", "2i", 0.2133, 0.5011, 0.9317], ["Se", "2i", 0.1921, 0.5992, 0.6451], ["Se", "2i", 0.3528, 0.2373, 0.9336], ["S", "2i", 0.1992, 0.6685, 0.2169]]}}, "notes_on_the_results": {"notes": ["The crystal's relaxation moved far from the starting structure.", "Through its 3 Se and 2 S, Ti shares edges with 2 Ti. That count leaves out Cs.", "No lower state came from starting with parallel or opposed spins.", "The band gap is indirect, from a point near k = (0.38, −0.37, 0.15) to the zone-boundary point k = (0.5, 0, −0.5). The least direct gap lies at the zone-boundary point k = (0.5, 0, 0). Here k is in the reciprocal axes of the conventional cell.", "At its size, the gap in r²SCAN+rVV10 is typically 20 to 40% too narrow, by our tests, and can be under half the real one."], "on_the_method": {"known_error": "On compounds with a large volume per atom in our tests, it missed measured formation enthalpies by 0.06 eV per atom and volumes by 1.7% on average. Its competing phases and elements may have used any of our builds. Put on one zero, their energies agreed within 0.13 meV per atom in nine of ten, but about one magnetic run in fifty ended in another state."}}, "run_times": {"relaxation_and_ground_state": ["The learned potential PET-MAD, first guess at the structure, which DFT may not use (10 atoms): 10 s on 4 vCPUs (Intel Xeon).", "r²SCAN+rVV10 single point, 2 runs (10 atoms): 6 s (36 k-points, spin-polarised) and 9 s (150 k-points) on 16 vCPUs (AMD EPYC).", "r²SCAN+rVV10 single point, 2 runs (10 atoms, 3×3×3 k-mesh, light settings): 6 s and 11 s (spin-polarised) on 4 vCPUs (AMD EPYC).", "r²SCAN+rVV10 relaxation, 2 runs (10 atoms, 36 k-points): 4 s (2 steps) and 13 s (10 steps) on 16 vCPUs (AMD EPYC).", "r²SCAN+rVV10 single point with band energies, 3 runs (10 atoms, 36 k-points): from 6 s (bands at 45 k-points) to 13 s (bands at 156 k-points) on 16 vCPUs (AMD EPYC), summing to 27 s.", "Together these used 18 vCPU-minutes."]}}